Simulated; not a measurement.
{"material": "amorphous Al₆₀Ca₂₆Ba₈Si₆ oxide", "family": "silicate glasses and oxynitrides", "design": {"base": "Al", "second": "Si", "second_percent": 6, "third": "Ca", "third_percent": 26, "fourth": "Ba", "fourth_percent": 8, "nitrogen": 0}, "nominal_atomic_percent": {"Al": 25.42, "Ba": 3.39, "Ca": 11.02, "O": 57.63, "Si": 2.54}, "method": "One cell of this glass, which learned potentials quenched from the melt and DFT then relaxed. One cell's values scatter about the glass's. Springs kept the hot anions from pairing. So fast a quench leaves more disorder than a real glass has, and the composition may really crystallise or unmix. VASP then calculated the cells in r²SCAN+rVV10 at one k-point, without spin. A cell counts as relaxed if no force is over 0.15 eV/Å. A learned potential proposes how the ions follow a strain or a field, and directions in which it slides are pinned. That can leave one cell's modulus a fifth too high. The moduli are Voigt's averages, an upper bound. Neighbours are counted within 1.32 times the cation's usual distance to its three nearest anions, and their means are over the cations. The mean bond length averages each kind of bond's median. The formation energy is from the elements' crystals and molecules, whose runs had their own cutoff and k-meshes, with no correction. The electrons' responses are plain r²SCAN's. The spectrum is of independent electrons on a finer mesh, with the empty bands raised by HSE06's shift. Tauc's line is fitted where α is 30,000 to 200,000 per cm, and no gap is given where it ends well below the cells' lowest transitions. The index is at 633 nm, from ε∞ in a finite field, with that spectrum's dispersion.", "check_against_measurements": {"summary": "Against measurements on dense films and bulk glasses of oxides and oxynitrides, this method's mean error, and its root-mean-square error in a change, were: density 1% low and 5% (45 cases); Young's modulus 18% low and 21% (29 cases); index 1% high and 3% (34 cases); dielectric constant κ 3% low and 37% (76 cases); Tauc gap 13% low and 23% (31 cases, and 1 with no value). Over amorphous materials of all sorts, they were 1% high and 2% for 50 bond lengths, and 1% high and 13% for 53 coordination numbers. No formation energy or thermal conductivity was compared.", "properties": {"density": {"bar": "met", "least_change_taken_as_resolved": "12%"}, "Young's modulus": {"bar": "missed, with an error in a change of 21% (23% among films), against a bar of 11% and 64% for predicting no change", "least_change_taken_as_resolved": "26%"}, "refractive index": {"bar": "missed, with an error in a change of 4.1% among films, against a bar of 3.5% and 19% for predicting no change", "least_change_taken_as_resolved": "7%"}, "dielectric constant κ": {"bar": "missed, with an error in a change of 37% (45% among films), against a bar of 15% and 90% for predicting no change", "least_change_taken_as_resolved": "45%"}, "Tauc gap": {"bar": "missed, with an error in a change of 23%, against a bar of 9% and 39% for predicting no change", "least_change_taken_as_resolved": "26%"}, "mean bond length": {"bar": "missed, with an error in a change of 2.7% among films, against a bar of 2% and 22% for predicting no change", "least_change_taken_as_resolved": "4%"}, "mean coordination number": {"bar": "missed, with an error in a change of 13% (15% among films), against a bar of 10% and 69% for predicting no change", "least_change_taken_as_resolved": "17%"}}}, "atoms_in_the_cell": {"Al": 26, "Ba": 3, "Ca": 11, "O": 59, "Si": 3}, "density_g_per_cm3": 3.259, "youngs_modulus_gpa": 109.366, "mean_coordination": 5.07, "mean_bond_length_angstrom": 2.104, "formation_energy_ev_per_atom": -3.252, "static_dielectric_constant": 9.54, "refractive_index": 1.694, "tauc_gap_ev": 5.608, "bulk_modulus_gpa": 92.374, "shear_modulus_gpa": 41.977, "electronic_dielectric_constant": 2.819, "hse06_gap_between_levels_at_gamma_ev": 5.113, "failures": [], "structure_from_the_learned_potential": {"cubic_cell_side_angstrom": 10.964, "positions_angstrom": {"Al": [[4.897, 4.032, 1.489], [4.556, 0.596, 4.165], [8.867, 8.616, 5.617], [9.531, 5.916, 7.528], [7.259, 2.641, 5.436], [3.627, 8.53, 8.418], [3.721, 6.935, 5.578], [10.675, 3.179, 6.913], [6.823, 2.013, 2.934], [0.161, 7.509, 3.959], [7.768, 3.322, 7.855], [8.06, 8.849, 9.888], [5.381, 1.98, 9.252], [3.146, 4.867, 3.556], [2.888, 7.914, 2.718], [0.702, 10.407, 2.332], [2.545, 8.603, 10.847], [7.983, 3.945, 0.84], [5.663, 8.379, 4.364], [4.119, 5.83, 9.87], [2.777, 2.106, 2.279], [2.649, 3.442, 10.287], [5.849, 10.557, 8.829], [10.71, 8.734, 0.411], [10.316, 2.558, 10.017], [0.837, 5.906, 10.092]], "Ba": [[7.288, 5.553, 4.127], [3.615, 2.786, 6.473], [10.651, 2.991, 3.21]], "Ca": [[0.348, 8.498, 8.109], [5.388, 10.516, 1.4], [1.529, 0.532, 10.304], [2.1, 9.622, 5.34], [9.318, 0.445, 7.99], [6.541, 7.5, 7.296], [8.586, 0.458, 0.403], [6.666, 10.848, 6.07], [5.801, 7.378, 0.833], [1.317, 5.626, 6.614], [8.228, 9.144, 2.547]], "O": [[4.818, 4.428, 3.175], [6.515, 3.184, 1.567], [1.103, 7.553, 10.594], [9.124, 10.401, 5.727], [0.786, 7.595, 5.581], [3.026, 7.586, 7.086], [7.239, 9.275, 0.415], [5.437, 0.947, 7.775], [7.877, 1.759, 6.801], [10.439, 1.791, 5.81], [10.948, 5.966, 3.086], [7.35, 5.281, 10.92], [1.363, 3.466, 7.17], [4.256, 1.185, 2.556], [9.622, 2.95, 8.378], [8.871, 4.943, 2.03], [10.059, 10.084, 1.591], [7.303, 0.521, 2.241], [3.279, 0.545, 5.273], [9.806, 8.977, 9.849], [9.067, 7.544, 7.01], [1.285, 8.708, 3.075], [0.014, 6.154, 8.532], [1.059, 2.801, 10.27], [10.321, 0.805, 9.89], [9.453, 8.038, 4.109], [9.747, 7.456, 1.258], [2.469, 5.157, 9.79], [4.775, 5.392, 0.431], [5.94, 1.729, 4.599], [3.7, 8.672, 1.315], [2.742, 6.228, 2.569], [1.43, 1.056, 1.888], [0.293, 10.909, 4.095], [2.263, 3.327, 3.441], [6.917, 4.044, 6.365], [3.83, 2.761, 9.226], [1.313, 9.706, 0.667], [0.424, 10.46, 6.795], [3.85, 7.563, 9.904], [3.414, 3.121, 0.923], [3.691, 8.208, 4.301], [8.049, 2.888, 3.895], [5.158, 9.187, 7.998], [7.563, 10.111, 8.706], [9.15, 2.755, 0.365], [10.02, 4.74, 6.311], [7.134, 8.72, 5.48], [5.448, 0.491, 10.298], [7.282, 7.342, 9.471], [3.069, 5.36, 5.266], [5.531, 5.651, 8.801], [5.494, 10.118, 4.082], [8.126, 5.175, 8.348], [6.381, 7.741, 2.895], [10.909, 5.189, 0.436], [6.819, 2.954, 9.276], [5.439, 6.912, 5.493], [2.451, 9.555, 9.234]], "Si": [[10.138, 5.934, 1.667], [10.602, 0.191, 5.537], [7.038, 5.724, 9.441]]}}, "structure_relaxed_by_dft": {"cubic_cell_side_angstrom": 10.958, "positions_angstrom": {"Al": [[4.89, 4.023, 1.483], [4.56, 0.593, 4.155], [8.867, 8.613, 5.612], [9.528, 5.919, 7.523], [7.257, 2.64, 5.429], [3.624, 8.521, 8.423], [3.719, 6.929, 5.582], [10.669, 3.184, 6.902], [6.821, 2.018, 2.928], [0.161, 7.503, 3.969], [7.765, 3.322, 7.846], [8.06, 8.839, 9.875], [5.379, 1.984, 9.255], [3.144, 4.856, 3.558], [2.888, 7.909, 2.722], [0.694, 10.396, 2.329], [2.54, 8.598, 10.85], [7.978, 3.942, 0.842], [5.656, 8.374, 4.358], [4.113, 5.83, 9.867], [2.773, 2.098, 2.273], [2.642, 3.439, 10.273], [5.843, 10.549, 8.828], [10.7, 8.723, 0.407], [10.302, 2.557, 10.009], [0.837, 5.9, 10.09]], "Ba": [[7.288, 5.563, 4.135], [3.628, 2.773, 6.468], [10.642, 2.986, 3.196]], "Ca": [[0.357, 8.494, 8.092], [5.401, 10.5, 1.409], [1.501, 0.515, 10.296], [2.09, 9.628, 5.33], [9.305, 0.441, 7.983], [6.547, 7.509, 7.284], [8.577, 0.451, 0.406], [6.662, 10.844, 6.068], [5.808, 7.378, 0.822], [1.33, 5.625, 6.63], [8.216, 9.141, 2.556]], "O": [[4.816, 4.419, 3.171], [6.507, 3.179, 1.557], [1.1, 7.547, 10.593], [9.122, 10.394, 5.721], [0.772, 7.598, 5.601], [3.026, 7.563, 7.098], [7.241, 9.275, 0.409], [5.434, 0.948, 7.777], [7.867, 1.754, 6.797], [10.427, 1.797, 5.806], [10.943, 5.963, 3.094], [7.366, 5.282, 10.91], [1.368, 3.467, 7.161], [4.254, 1.179, 2.546], [9.616, 2.954, 8.367], [8.864, 4.938, 2.034], [10.044, 10.072, 1.585], [7.309, 0.522, 2.246], [3.282, 0.537, 5.266], [9.804, 8.965, 9.831], [9.053, 7.544, 7.009], [1.284, 8.702, 3.084], [0.012, 6.153, 8.533], [1.053, 2.794, 10.253], [10.299, 0.803, 9.88], [9.449, 8.037, 4.101], [9.738, 7.448, 1.252], [2.465, 5.156, 9.777], [4.778, 5.385, 0.429], [5.937, 1.726, 4.591], [3.694, 8.673, 1.323], [2.732, 6.223, 2.585], [1.428, 1.045, 1.885], [0.289, 10.901, 4.087], [2.265, 3.315, 3.442], [6.916, 4.045, 6.362], [3.836, 2.777, 9.215], [1.305, 9.696, 0.673], [0.431, 10.464, 6.791], [3.847, 7.563, 9.913], [3.401, 3.121, 0.92], [3.688, 8.207, 4.306], [8.046, 2.891, 3.887], [5.154, 9.179, 7.997], [7.557, 10.099, 8.694], [9.144, 2.748, 0.37], [10.02, 4.745, 6.306], [7.133, 8.72, 5.467], [5.45, 0.491, 10.299], [7.269, 7.343, 9.462], [3.069, 5.352, 5.268], [5.521, 5.653, 8.791], [5.498, 10.109, 4.063], [8.125, 5.177, 8.336], [6.372, 7.734, 2.885], [10.911, 5.179, 0.446], [6.817, 2.959, 9.269], [5.438, 6.915, 5.497], [2.446, 9.55, 9.232]], "Si": [[10.132, 5.929, 1.672], [10.595, 0.199, 5.531], [7.032, 5.718, 9.43]]}}, "run_times": ["melt and quench on the learned potential PET-MAD-S 1.6 (with VASP's single points, to correct its pressure), 6 runs (97 to 102 atoms): 6,918 to 9,320 s each on 4 vCPUs (AMD EPYC).", "r²SCAN+rVV10 relaxation in VASP, 6 runs (97 to 102 atoms): 295 to 727 s each on 16 vCPUs (AMD EPYC, Intel Xeon).", "r²SCAN response to a field in VASP, 4 runs (97 to 102 atoms): 1,169 to 1,685 s each on 16 vCPUs (AMD EPYC, Intel Xeon).", "r²SCAN+rVV10 force constants in VASP, 4 runs (97 to 102 atoms): 790 to 899 s each on 16 vCPUs (AMD EPYC).", "r²SCAN+rVV10 elastic constants in VASP, 6 runs (97 to 102 atoms): 704 to 1,203 s each on 16 vCPUs (AMD EPYC, Intel Xeon).", "HSE06 levels in VASP, 4 runs (97 to 102 atoms): 192 to 406 s each on 16 vCPUs (AMD EPYC, Intel Xeon).", "r²SCAN optical spectrum in VASP, 4 runs (97 to 102 atoms): 482 to 872 s each on 16 vCPUs (AMD EPYC, Intel Xeon)."]}